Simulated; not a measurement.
{"formula": "K3Bi2PaO9", "space_group": "P-3m1", "property": "relaxed structure and formation energy", "method": {"name": "r²SCAN", "program": "dft", "known_error": "On compounds of Pa to Cm in our tests, with or without rVV10, it missed over 50 measured formation enthalpies by 0.07 to 0.08 eV per atom and 147 volumes by 2.2% on average. Its competing phases and elements may have used any of our builds. Put on one zero, their energies agreed within 0.13 meV per atom in nine of ten, but about one magnetic run in fifty ended in another state."}, "notes": ["A learned potential took the relaxation's first steps, and DFT finished it. No distortion of lower symmetry was looked for, except any that an order of spins or orbitals brings, so the crystal may be unstable against one.", "The values with spin–orbit coupling rest on a further run, with no atom moved. All the others leave it out. With Pa to Cm we haven't tested the coupling's effect on the formation energy against measurement, and it can differ much between functionals and between programs.", "The hull is built from a list of measured and predicted phases of these elements, in the same method. Most of those were relaxed by a learned potential and then loosely by DFT, which in a few left the potential's cell as it was.", "In our tests the cohesive energies of Th to Cm missed by up to 1 eV per atom.", "Without spin–orbit coupling, which lowers free atoms of Tl, Pb, Bi and Po, the cohesive energy is too high.", "A label such as K1 counts that element's sites, in the structure's order.", "The formation energy is relative to bcc K, rhombohedral Bi, tetragonal Pa and O₂ molecules.", "Our list of phases has no other structure of this formula, so none was compared.", "Few compounds of Pa have been made, so a missing competing phase is likelier than usual.", "Protactinium has no stable isotope, so this crystal is radioactive.", "Where empty 5f levels set the gap, that in r²SCAN can be far narrower than a hybrid functional's, and we haven't tested it against measurement."], "caution": "Some of these results are doubtful; see the notes after them.", "structure": {"cell": {"a": 5.976, "c": 7.347}, "sites": [["K", "1a", 0, 0, 0], ["K", "2d", "1/3", "2/3", 0.3242], ["Bi", "2d", "1/3", "2/3", 0.837], ["Pa", "1b", 0, 0, 0.5], ["O", "3e", 0.5, 0, 0], ["O", "6i", 0.1685, 0.8315, 0.6707]], "relaxed_in": "r²SCAN", "before_relaxation": {"source": "a calculated one from the Alexandria database", "space_group": "P-3m1", "cell": {"a": 6.08, "c": 7.473}, "sites": [["K", "1a", 0, 0, 0], ["K", "2d", "1/3", "2/3", 0.3232], ["Bi", "2d", "1/3", "2/3", 0.834], ["Pa", "1b", 0, 0, 0.5], ["O", "3e", 0.5, 0, 0], ["O", "6i", 0.1671, 0.8329, 0.6666]]}}, "values": {"formation_energy_eV_per_atom": -1.976, "energy_above_hull_meV_per_atom": 24, "cohesive_energy_eV_per_atom": 4.58, "band_gap_eV": 0.38, "gap_is_direct": false, "least_direct_gap_eV": 0.48, "density_g_per_cm3": 6.65, "volume_Å3_per_atom": 15.15, "magnetic_order": "none", "formation_energy_with_spin_orbit_eV_per_atom": -1.921, "band_gap_with_spin_orbit_eV": 0.3, "least_direct_gap_with_spin_orbit_eV": 0.3, "dimensions_of_bonding": 3, "is_polar": false, "nearest_neighbours_Å": {"Bi–O": 2.1, "Pa–O": 2.15, "K–O": 2.94}, "neighbours": {"K1": "12 O (6 at 2.98 and 6 at 2.99 Å) [KO₁₂ cuboctahedron]", "K2": "12 O (3 at 2.94, 6 at 2.99 and 3 at 3.06 Å) [KO₁₂ cuboctahedron]", "Bi": "6 O at 2.10 Å [BiO₆ octahedron]", "Pa": "6 O at 2.15 Å [PaO₆ octahedron]", "O1": "2 Bi at 2.10 Å (180° apart) and 4 K (2 at 2.94 and 2 at 2.99 Å)", "O2": "1 Bi at 2.10 Å, 1 Pa at 2.15 Å and 4 K (1 at 2.98, 2 at 2.99 and 1 at 3.06 Å)"}, "shortest_distances_of_other_pairs_Å": {"K–Bi": 3.58, "K–Pa": 3.67}, "lowest_mixture_of_other_formulas": [{"formula": "K2BiPaO6", "space_group": "Fm-3m", "share_of_atoms": 0.667, "formation_energy_eV_per_atom": -2.355, "structure_is_from": "Alexandria"}, {"formula": "KBiO3", "space_group": "R-3", "share_of_atoms": 0.333, "formation_energy_eV_per_atom": -1.29, "structure_is_by_analogy": true}], "energy_above_that_mixture_meV_per_atom": 24}, "notes_on_the_results": {"notes": ["With a gap as narrow as this crystal's, r²SCAN can put the wrong valley lowest, as it does in Ge.", "Through its 6 O, Bi shares corners with 3 Bi (Bi–O–Bi 180°) and 3 Pa. Through its 6 O, Pa shares corners with 6 Bi. That count leaves out K.", "No moments survive from a start with parallel spins.", "The band gap is indirect, from A to Γ. The least direct gap lies at Γ.", "Spin–orbit coupling changes the gap by at most a third, and on average narrows the direct gaps by under a third of the least one, so the bands are taken not to be inverted by it."]}, "run_times": {"relaxation_and_ground_state": ["The learned potential PET-MAD, first guess at the structure, which DFT may not use (15 atoms): 10 s on 4 vCPUs (AMD EPYC).", "r²SCAN single point, 6 runs (15 atoms): from 5 s (72 k-points, light settings) to 16 s (288 k-points) on 4 vCPUs (Intel Xeon), summing to 64 s.", "r²SCAN relaxation (15 atoms, 100 k-points, 6 steps): 8 s on 16 vCPUs (Intel Xeon).", "r²SCAN single point with band energies (15 atoms, 135 k-points, bands at 75 k-points): 16 s on 16 vCPUs (Intel Xeon).", "r²SCAN single point with band energies (15 atoms, 135 k-points, bands at 6 k-points): 24 s on 4 vCPUs (Intel Xeon).", "r²SCAN+SOC single point with band energies, 2 runs (15 atoms, 72 k-points): 12 s (bands at 10 k-points) and 16 s (with a search for the band edges over many further k-points) on 16 vCPUs (Intel Xeon).", "Together these used 20 vCPU-minutes."]}}